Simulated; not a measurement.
{"formula": "Sr2HfSnO6", "space_group": "P2_1/c", "property": "orbital make-up of the electronic states", "method": {"name": "r²SCAN, with Löwdin's projections of the states", "program": "our DFT code", "known_error": "In our tests on 61 crystals, our DFT code and VASP agreed within 0.05 eV on a centre and 1 point on a share nine times in ten, but another choice of orbitals often changes a share by 10 to 60% of itself, and typically moves a centre by 0.1 eV, or by 0.3 for an early metal's d and 0.7 for a metal's p."}, "notes": ["Our DFT code projects the states on free atoms' orbitals, made orthogonal by Löwdin's method, and our own script averages over energy, so counts and shares are approximate.", "A shell's centre is the mean energy of the middle 80% of its filled states, over all its element's atoms, and its marks are the means around their 10% and 90% points. Its count includes its share of the bonds, so a formally empty shell has one too.", "What a shell has below the lowest energy that is counted, as in the 2s bands of N, O and F, is left out, so its count can be short.", "Energies are from the valence-band top, and states are counted down to −12 eV, or −17 for Sn 5s. A shell may have gaps between its marks, so its centre is a mean and needn't be a level. Weight in a distant band can pull a mark far out, and the centre too.", "The shares of the highest filled and the lowest empty state are means over any states that are degenerate with them. Those within 0.3 eV can differ, since a flatter band nearby can outweigh that state.", "The empty d shell of Sr is projected on for the shares, and not for the counts.", "The d shell of Sr is wide enough to take in part of the neighbours' states, so its weight in the filled states can be too high.", "These states are calculated without spin–orbit coupling, which would split Hf 5d and Sn 5p.", "The remaining notes are on the crystal's structure and ground state.", "The gap in r²SCAN is typically 20 to 30% too narrow, by our tests."], "caution": "Some of these results are doubtful; see the notes after them.", "values": {"filled_shells": {"Hf 5d": {"electrons_per_atom": 1.8, "centre_eV": -2.62, "lower_mark_eV": -4.2, "upper_mark_eV": -1.4}, "Sn 5s": {"electrons_per_atom": 0.6, "centre_eV": -6.04, "lower_mark_eV": -6.4, "upper_mark_eV": -5.3}, "Sn 5p": {"electrons_per_atom": 0.9, "centre_eV": -3.53, "lower_mark_eV": -4.1, "upper_mark_eV": -2.0}, "O 2p": {"electrons_per_atom": 5.1, "centre_eV": -1.58, "lower_mark_eV": -3.9, "upper_mark_eV": -0.3}}, "shares_within_0.3_eV_of_the_valence_band_top_percent": {"O 2p": 95, "Sr 4d": 2, "the rest": 2}, "shares_within_0.3_eV_of_the_conduction_band_bottom_percent": {"Sn 5s": 29, "O 2p": 14, "Hf 5d": 14, "Sr 4d": 1, "the rest": 42}, "shares_of_the_highest_filled_state_percent": {"O 2p": 95, "Sr 4d": 2, "the rest": 2}, "shares_of_the_lowest_empty_state_percent": {"Sn 5s": 20, "O 2p": 12, "the rest": 68}}, "structure": {"cell": {"a": 5.745, "b": 5.762, "c": 9.949, "beta": 125.24}, "sites": [["Sr", "4e", 0.2556, 0.0246, 0.7504], ["Hf", "2a", 0, 0, 0], ["Sn", "2d", 0.5, 0, 0.5], ["O", "4e", 0.1854, 0.0128, 0.2508], ["O", "4e", 0.2549, 0.7189, 0.0346], ["O", "4e", 0.3156, 0.2202, 0.0341]], "relaxed_in": "r²SCAN", "starting_structure": "a calculated one from the Alexandria database"}, "ground_state": {"method": "r²SCAN", "program": "our DFT code", "energy_above_hull_meV_per_atom": 0, "magnetic_order": "none"}, "notes_on_the_results": {"notes": ["The rest of the states lies in shells that aren't named, such as most elements' outer s, or in no orbital, as between the atoms. At the conduction-band bottom it is so large that the named shells are a poor description. Most metals' empty p shells aren't projected on, so their neighbours' counts and shares take in part of that weight.", "The remaining notes are on the crystal's structure and ground state.", "Learned potentials relaxed some other structures of this formula and put them higher, and DFT didn't calculate them, so one may still be lower."]}, "run_times": {"this_property": ["Our DFT code, r²SCAN single point with density of states, 2 runs (20 atoms, 75 k-points, 700-point k-mesh for the density of states): 42 to 47 s each on 16 vCPUs (AMD EPYC).", "Of these, the runs added for the analysis of the shells (methods run: r²SCAN) used 11 vCPU-minutes.", "Of these, the runs added for the analysis of the band edges (methods run: r²SCAN) used 13 vCPU-minutes.", "A calculation may also rest on runs that weren't added for it."]}}